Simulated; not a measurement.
{"material": "amorphous P₀.₇Ti₀.₃O₂.₃₅ on Ge₇Sn", "family": "amorphous insulators on silicon, germanium and other cubic channels", "design": {"channel": "Ge7Sn", "host": "P", "guest": "Ti", "share": 0.3, "nitrogen": 0}, "what": "one periodic stack of amorphous P₀.₇Ti₀.₃O₂.₃₅ and Ge₇Sn(001), with two interfaces", "formula": "Sn12Ti12Ge76O110P28", "method": "A stack is periodic, with two abrupt interfaces on Ge₇Sn(001), and has no native oxide, interlayer, hydrogen or fixed charge. The insulator has just enough extra anions to take the electrons of the faces' cut bonds. The channel is an unstrained, ordered cell of eight atoms, and not a random alloy. The insulator was melted and quenched between the faces by the learned potential PET-MAD, with every mass set to 25 u, under restraints that keep the channel whole, its back bonds free of anions, the anions apart and the film unpolarised. Then r²SCAN relaxed it for up to about eight steps at one k-point, with the channel's inner planes held, and lined up the two sides by the potentials at their atoms. The insulator's edges are medians over 6 cells of the glass alone, which PET-MAD quenched and r²SCAN relaxed. They are from PBE0 with 1/ε∞ of exact exchange, in one snapshot of PET-MAD's zero-point and 300 K vibrations. The channel's edges are HSE06's at r²SCAN's lattice, with the valence edge raised as spin–orbit coupling raises r²SCAN's. The code is our DFT code, but for the channel's lattice and spin–orbit shift and the glass's ε∞, which are VASP's.", "check_against_measurements": {"summary": "This method failed its check, against internal photoemission from one group on 12 channels and photoemission from seven groups on silicon. Between channels, a change in the insulator's conduction edge over the channel's valence edge was 0.68 eV off (root mean square), where 0.5 was allowed and predicting no change gives 0.70. A change of insulator was 0.69 eV off for electrons, against 0.64, and 0.87 for holes, against 0.92. Without silica, both were about twice as far off as predicting no change. Against internal photoemission, the conduction edges of insulators other than silica lay 0.5 eV too low on silicon, on average, and 0.5 eV too high on germanium. Barriers for holes were 0.7 eV too high on average, and Al₂O₃'s and HfO₂'s on silicon 0.9 to 2.3 eV too high. Nine of the alloy channels weren't compared, SiGe among them. The channel's gap, which the barrier for electrons subtracts, is unchecked, as are the density, the permittivity and the bonds.", "properties": {}}, "caveats": ["The potential feels no long-range field, and it sets where the ions near the interface end up, and so the interface's dipole. Melting eight pairs again in r²SCAN moved their mean barriers by up to 0.7 eV, and the standard errors leave that out.", "A stack has a gap if r²SCAN gives it over 0.3 eV at its one k-point. The others are averaged in, and the mean is unsound if they are the majority.", "By our own rule, a cell is partly crystallised if its cations' strongest Bragg peak is over half a perfect crystal's. Glassy ones have 0.15 to 0.4 of it, and some lie between.", "The hybrid's gaps of these glasses can miss those of real films by about 2 eV either way. Silica's is 9.9 eV against a measured 8.9 (Afanas'ev and Stesmans, 2000)."], "caution": "Some of these results are doubtful; see the notes after them.", "this_stack": {"electron_barrier_ev": 1.931, "hole_barrier_ev": 4.232, "r2scan_gap_at_one_k_point_ev": 0.502}, "mean_of_all_stacks": {"electron_barrier_ev": null, "hole_barrier_ev": null, "percent_with_a_gap": 40.0}, "partly_crystallised": false, "strongest_bragg_peak_of_the_cations": 0.269, "mean_atom_of_the_channel_faces": {"bonds_to_insulator_anions": 2.188, "bonds_to_insulator_cations": 0.0, "bonds_along_the_face": 0.0, "share_with_under_four_bonds": 0.062}, "largest_force_left_ev_angstrom": 0.082, "quench_ps": 13.8, "structure_from_learned_potential": {"lattice_angstrom": [[11.592, 0.0, 0.0], [0.0, 11.592, 0.0], [0.0, 0.0, 34.294]], "sites_fractional": [["Ge", 0.9777, 0.9386, 0.4208], ["Ge", 0.2701, 0.2839, 0.4258], ["Ge", 0.0001, 0.4971, 0.4171], ["Ge", 0.2829, 0.7614, 0.4132], ["Ge", 0.4952, 0.9586, 0.4187], ["Ge", 0.7641, 0.3138, 0.4297], ["Ge", 0.4361, 0.4825, 0.4614], ["Ge", 0.7559, 0.7523, 0.4294], ["Ge", 0.1377, 0.3803, 0.3785], ["Sn", 0.3762, 0.124, 0.3857], ["Ge", 0.1287, 0.8634, 0.3767], ["Sn", 0.4195, 0.5953, 0.3837], ["Ge", 0.6056, 0.4016, 0.3834], ["Sn", 0.8879, 0.1367, 0.3965], ["Ge", 0.6411, 0.8688, 0.3761], ["Sn", 0.8665, 0.6295, 0.3766], ["Ge", 0.0045, 0.2522, 0.3405], ["Ge", 0.2469, 0.9999, 0.3386], ["Ge", 0.0033, 0.753, 0.3349], ["Ge", 0.2576, 0.5051, 0.3381], ["Ge", 0.5048, 0.2554, 0.3404], ["Ge", 0.7582, 0.0114, 0.3404], ["Ge", 0.5078, 0.7528, 0.3372], ["Ge", 0.7406, 0.4912, 0.3366], ["Ge", 0.125, 0.125, 0.2972], ["Ge", 0.375, 0.375, 0.2972], ["Ge", 0.125, 0.625, 0.2972], ["Ge", 0.375, 0.875, 0.2972], ["Ge", 0.625, 0.125, 0.2972], ["Ge", 0.875, 0.375, 0.2972], ["Ge", 0.625, 0.625, 0.2972], ["Ge", 0.875, 0.875, 0.2972], ["Ge", 0.0041, 0.9959, 0.2563], ["Ge", 0.2459, 0.2541, 0.2563], ["Ge", 0.0041, 0.4959, 0.2563], ["Ge", 0.2459, 0.7541, 0.2563], ["Ge", 0.5041, 0.9959, 0.2563], ["Ge", 0.7459, 0.2541, 0.2563], ["Ge", 0.5041, 0.4959, 0.2563], ["Ge", 0.7459, 0.7541, 0.2563], ["Ge", 0.125, 0.375, 0.2127], ["Sn", 0.375, 0.125, 0.2127], ["Ge", 0.125, 0.875, 0.2127], ["Sn", 0.375, 0.625, 0.2127], ["Ge", 0.625, 0.375, 0.2127], ["Sn", 0.875, 0.125, 0.2127], ["Ge", 0.625, 0.875, 0.2127], ["Sn", 0.875, 0.625, 0.2127], ["Ge", 0.0041, 0.2541, 0.169], ["Ge", 0.2459, 0.9959, 0.169], ["Ge", 0.0041, 0.7541, 0.169], ["Ge", 0.2459, 0.4959, 0.169], ["Ge", 0.5041, 0.2541, 0.169], ["Ge", 0.7459, 0.9959, 0.169], ["Ge", 0.5041, 0.7541, 0.169], ["Ge", 0.7459, 0.4959, 0.169], ["Ge", 0.125, 0.125, 0.1282], ["Ge", 0.375, 0.375, 0.1282], ["Ge", 0.125, 0.625, 0.1282], ["Ge", 0.375, 0.875, 0.1282], ["Ge", 0.625, 0.125, 0.1282], ["Ge", 0.875, 0.375, 0.1282], ["Ge", 0.625, 0.625, 0.1282], ["Ge", 0.875, 0.875, 0.1282], ["Ge", 0.0025, 0.9988, 0.0868], ["Ge", 0.2593, 0.2432, 0.0886], ["Ge", 0.0074, 0.4918, 0.0832], ["Ge", 0.2437, 0.7526, 0.0854], ["Ge", 0.5055, 0.994, 0.0856], ["Ge", 0.7427, 0.2582, 0.0866], ["Ge", 0.4903, 0.507, 0.0886], ["Ge", 0.7525, 0.7426, 0.0841], ["Ge", 0.1472, 0.3658, 0.0449], ["Sn", 0.4069, 0.1466, 0.0402], ["Ge", 0.1206, 0.8737, 0.0427], ["Sn", 0.3835, 0.641, 0.0382], ["Ge", 0.6076, 0.381, 0.0488], ["Sn", 0.8802, 0.1367, 0.0428], ["Ge", 0.6286, 0.8702, 0.0429], ["Sn", 0.869, 0.605, 0.034], ["Ge", 0.0544, 0.2213, 0.0021], ["Ge", 0.2458, 0.0176, 0.0076], ["Ge", 0.9745, 0.7747, 0.9959], ["Ge", 0.2894, 0.4632, 0.9994], ["Ge", 0.5257, 0.3098, 0.9842], ["Ge", 0.7727, 0.9799, 0.0037], ["Ge", 0.5346, 0.7515, 0.9868], ["Ge", 0.6884, 0.5038, 0.9942], ["O", 0.1693, 0.6106, 0.8921], ["P", 0.866, 0.216, 0.8648], ["O", 0.036, 0.9808, 0.6669], ["O", 0.2091, 0.2351, 0.8486], ["O", 0.7889, 0.8769, 0.8264], ["O", 0.1109, 0.6192, 0.793], ["O", 0.5372, 0.6006, 0.7826], ["O", 0.4446, 0.9418, 0.8314], ["O", 0.7575, 0.3425, 0.5691], ["O", 0.2013, 0.5939, 0.5192], ["O", 0.9727, 0.2706, 0.8886], ["O", 0.2655, 0.8301, 0.7704], ["O", 0.5937, 0.7879, 0.5826], ["P", 0.9953, 0.0885, 0.6892], ["O", 0.7448, 0.3049, 0.4815], ["P", 0.6303, 0.4937, 0.6966], ["O", 0.8694, 0.8477, 0.4402], ["Ti", 0.8423, 0.337, 0.5208], ["O", 0.366, 0.7461, 0.8441], ["P", 0.3262, 0.8092, 0.6597], ["O", 0.6251, 0.7614, 0.4594], ["P", 0.5326, 0.4831, 0.6367], ["P", 0.9646, 0.3491, 0.9266], ["P", 0.5699, 0.8468, 0.4895], ["Ti", 0.576, 0.3456, 0.7701], ["O", 0.6237, 0.9884, 0.897], ["O", 0.896, 0.6696, 0.796], ["Ti", 0.8679, 0.3824, 0.7916], ["P", 0.073, 0.2393, 0.4774], ["P", 0.6377, 0.8595, 0.9061], ["P", 0.1634, 0.4982, 0.9133], ["O", 0.23, 0.4058, 0.8888], ["O", 0.5573, 0.9651, 0.4679], ["O", 0.8772, 0.07, 0.4805], ["O", 0.0496, 0.2906, 0.9545], ["O", 0.884, 0.1991, 0.549], ["O", 0.206, 0.7212, 0.4593], ["P", 0.2112, 0.1307, 0.8182], ["O", 0.9562, 0.4934, 0.7583], ["O", 0.433, 0.4251, 0.7641], ["O", 0.0371, 0.9104, 0.8816], ["P", 0.8054, 0.2253, 0.585], ["Ti", 0.9794, 0.8233, 0.5605], ["O", 0.4004, 0.3201, 0.863], ["O", 0.156, 0.7999, 0.8392], ["O", 0.7358, 0.0586, 0.9615], ["O", 0.8673, 0.3483, 0.6858], ["O", 0.6318, 0.3995, 0.9609], ["O", 0.3693, 0.8762, 0.43], ["O", 0.0223, 0.9449, 0.8068], ["P", 0.3245, 0.8525, 0.938], ["O", 0.3252, 0.1249, 0.7985], ["O", 0.3454, 0.6846, 0.6468], ["O", 0.9044, 0.2625, 0.6177], ["O", 0.3867, 0.3698, 0.9748], ["O", 0.6736, 0.8735, 0.5204], ["O", 0.7184, 0.6683, 0.5375], ["O", 0.8044, 0.641, 0.4694], ["P", 0.4291, 0.848, 0.8601], ["O", 0.4035, 0.8711, 0.6296], ["O", 0.0779, 0.1293, 0.5052], ["Ti", 0.4902, 0.0607, 0.7924], ["O", 0.9164, 0.1218, 0.839], ["O", 0.0618, 0.5583, 0.4633], ["O", 0.1944, 0.841, 0.6551], ["O", 0.7494, 0.7999, 0.8961], ["O", 0.1089, 0.153, 0.7928], ["O", 0.7277, 0.4484, 0.7802], ["O", 0.9297, 0.7035, 0.5258], ["O", 0.3274, 0.9553, 0.9657], ["O", 0.1776, 0.0191, 0.6101], ["Ti", 0.0694, 0.7513, 0.9006], ["P", 0.0955, 0.9175, 0.8416], ["P", 0.1841, 0.5986, 0.4745], ["O", 0.707, 0.641, 0.8317], ["Ti", 0.9498, 0.0923, 0.7844], ["O", 0.139, 0.5975, 0.5897], ["O", 0.8937, 0.2365, 0.7726], ["O", 0.3256, 0.6987, 0.5668], ["O", 0.5008, 0.523, 0.6814], ["P", 0.1155, 0.9324, 0.6321], ["O", 0.405, 0.7556, 0.9518], ["O", 0.573, 0.3517, 0.8256], ["O", 0.5218, 0.5917, 0.6107], ["O", 0.4686, 0.7976, 0.5086], ["O", 0.6687, 0.4776, 0.6519], ["O", 0.3423, 0.551, 0.8177], ["O", 0.0432, 0.2068, 0.672], ["P", 0.6982, 0.7927, 0.5569], ["O", 0.6857, 0.5898, 0.7188], ["O", 0.5162, 0.1464, 0.8404], ["O", 0.9643, 0.4803, 0.8263], ["O", 0.0335, 0.4614, 0.9123], ["O", 0.056, 0.9532, 0.4665], ["O", 0.0361, 0.2057, 0.4364], ["O", 0.0074, 0.069, 0.7312], ["O", 0.8147, 0.3124, 0.8407], ["P", 0.1954, 0.6672, 0.5601], ["O", 0.9826, 0.9594, 0.5351], ["P", 0.2864, 0.2812, 0.8836], ["O", 0.7106, 0.7905, 0.7656], ["O", 0.0251, 0.8564, 0.6114], ["O", 0.6241, 0.378, 0.7171], ["P", 0.7399, 0.9068, 0.7857], ["O", 0.607, 0.8433, 0.9488], ["O", 0.7889, 0.1637, 0.8952], ["O", 0.8795, 0.4153, 0.4313], ["O", 0.951, 0.6903, 0.8729], ["O", 0.5451, 0.1977, 0.7668], ["O", 0.425, 0.968, 0.7521], ["O", 0.85, 0.5028, 0.5223], ["O", 0.2047, 0.5034, 0.9551], ["O", 0.8292, 0.9854, 0.7661], ["P", 0.9094, 0.2529, 0.6627], ["O", 0.8715, 0.8809, 0.9827], ["Ti", 0.6534, 0.1285, 0.9249], ["Ti", 0.4423, 0.727, 0.6015], ["O", 0.4057, 0.3455, 0.4387], ["Ti", 0.8213, 0.7339, 0.8487], ["O", 0.339, 0.6312, 0.7553], ["O", 0.8502, 0.3807, 0.9402], ["O", 0.2255, 0.9909, 0.7211], ["O", 0.192, 0.0186, 0.8444], ["O", 0.4833, 0.3782, 0.6212], ["Ti", 0.2544, 0.6953, 0.8022], ["O", 0.7293, 0.1376, 0.6008], ["O", 0.2062, 0.8105, 0.9297], ["O", 0.8108, 0.8301, 0.5747], ["P", 0.4125, 0.5483, 0.7798], ["O", 0.6094, 0.6241, 0.9748], ["P", 0.8295, 0.6273, 0.5125], ["O", 0.3725, 0.9043, 0.8979], ["O", 0.2702, 0.5137, 0.4571], ["O", 0.2007, 0.2794, 0.4742], ["O", 0.6304, 0.9802, 0.7895], ["O", 0.008, 0.7297, 0.9476], ["O", 0.9984, 0.3285, 0.4975], ["O", 0.2921, 0.2053, 0.917], ["O", 0.5419, 0.1773, 0.9601], ["O", 0.5461, 0.7985, 0.8775], ["O", 0.5919, 0.2667, 0.8938], ["O", 0.1377, 0.1036, 0.9849], ["P", 0.987, 0.5707, 0.7937], ["P", 0.9875, 0.028, 0.4965], ["O", 0.1329, 0.7798, 0.5479], ["P", 0.3107, 0.9138, 0.7385], ["O", 0.868, 0.1218, 0.675], ["Ti", 0.695, 0.6247, 0.7793], ["P", 0.528, 0.2677, 0.8562], ["O", 0.3588, 0.8271, 0.7027]]}, "structure_after_r2scan": {"lattice_angstrom": [[11.592, 0.0, 0.0], [0.0, 11.592, 0.0], [0.0, 0.0, 34.294]], "sites_fractional": [["Ge", 0.9698, 0.9478, 0.4222], ["Ge", 0.2654, 0.2837, 0.4285], ["Ge", 0.996, 0.4938, 0.4183], ["Ge", 0.2751, 0.7599, 0.4157], ["Ge", 0.4854, 0.9592, 0.4197], ["Ge", 0.7633, 0.3115, 0.4304], ["Ge", 0.4258, 0.4839, 0.4653], ["Ge", 0.7489, 0.7595, 0.4272], ["Ge", 0.1363, 0.3794, 0.3809], ["Sn", 0.3713, 0.1265, 0.3871], ["Ge", 0.1224, 0.8661, 0.3777], ["Sn", 0.4165, 0.5946, 0.3851], ["Ge", 0.6065, 0.3978, 0.3827], ["Sn", 0.8747, 0.1356, 0.3906], ["Ge", 0.6316, 0.8703, 0.3775], ["Sn", 0.8655, 0.6289, 0.3792], ["Ge", 0.0046, 0.2538, 0.3407], ["Ge", 0.246, 0.9985, 0.3393], ["Ge", 0.0006, 0.7515, 0.3357], ["Ge", 0.2558, 0.5035, 0.3388], ["Ge", 0.503, 0.2545, 0.3405], ["Ge", 0.7507, 0.0065, 0.3396], ["Ge", 0.5043, 0.7503, 0.3377], ["Ge", 0.7409, 0.4919, 0.3372], ["Ge", 0.125, 0.125, 0.2972], ["Ge", 0.375, 0.375, 0.2972], ["Ge", 0.125, 0.625, 0.2972], ["Ge", 0.375, 0.875, 0.2972], ["Ge", 0.625, 0.125, 0.2972], ["Ge", 0.875, 0.375, 0.2972], ["Ge", 0.625, 0.625, 0.2972], ["Ge", 0.875, 0.875, 0.2972], ["Ge", 0.0041, 0.9959, 0.2563], ["Ge", 0.2459, 0.2541, 0.2563], ["Ge", 0.0041, 0.4959, 0.2563], ["Ge", 0.2459, 0.7541, 0.2563], ["Ge", 0.5041, 0.9959, 0.2563], ["Ge", 0.7459, 0.2541, 0.2563], ["Ge", 0.5041, 0.4959, 0.2563], ["Ge", 0.7459, 0.7541, 0.2563], ["Ge", 0.125, 0.375, 0.2127], ["Sn", 0.375, 0.125, 0.2127], ["Ge", 0.125, 0.875, 0.2127], ["Sn", 0.375, 0.625, 0.2127], ["Ge", 0.625, 0.375, 0.2127], ["Sn", 0.875, 0.125, 0.2127], ["Ge", 0.625, 0.875, 0.2127], ["Sn", 0.875, 0.625, 0.2127], ["Ge", 0.0041, 0.2541, 0.169], ["Ge", 0.2459, 0.9959, 0.169], ["Ge", 0.0041, 0.7541, 0.169], ["Ge", 0.2459, 0.4959, 0.169], ["Ge", 0.5041, 0.2541, 0.169], ["Ge", 0.7459, 0.9959, 0.169], ["Ge", 0.5041, 0.7541, 0.169], ["Ge", 0.7459, 0.4959, 0.169], ["Ge", 0.125, 0.125, 0.1282], ["Ge", 0.375, 0.375, 0.1282], ["Ge", 0.125, 0.625, 0.1282], ["Ge", 0.375, 0.875, 0.1282], ["Ge", 0.625, 0.125, 0.1282], ["Ge", 0.875, 0.375, 0.1282], ["Ge", 0.625, 0.625, 0.1282], ["Ge", 0.875, 0.875, 0.1282], ["Ge", 0.0021, 0.9989, 0.0874], ["Ge", 0.26, 0.2423, 0.089], ["Ge", 0.0046, 0.4934, 0.0845], ["Ge", 0.2435, 0.7526, 0.0861], ["Ge", 0.5016, 0.9989, 0.0866], ["Ge", 0.7433, 0.2591, 0.0881], ["Ge", 0.4913, 0.507, 0.0891], ["Ge", 0.7489, 0.7452, 0.0842], ["Ge", 0.1436, 0.3674, 0.0476], ["Sn", 0.4066, 0.1485, 0.0394], ["Ge", 0.1209, 0.8741, 0.0439], ["Sn", 0.3808, 0.6396, 0.0385], ["Ge", 0.6138, 0.3846, 0.0506], ["Sn", 0.8781, 0.1383, 0.0437], ["Ge", 0.6242, 0.8771, 0.0441], ["Sn", 0.8685, 0.6077, 0.0348], ["Ge", 0.0546, 0.2218, 0.006], ["Ge", 0.2443, 0.0171, 0.0115], ["Ge", 0.9704, 0.7809, 0.0002], ["Ge", 0.2804, 0.4658, 0.003], ["Ge", 0.5207, 0.3226, 0.9892], ["Ge", 0.7675, 0.9855, 0.0054], ["Ge", 0.528, 0.7575, 0.9912], ["Ge", 0.6856, 0.5132, 0.9976], ["O", 0.1484, 0.6117, 0.8959], ["P", 0.8577, 0.2267, 0.8666], ["O", 0.027, 0.9876, 0.6697], ["O", 0.197, 0.2402, 0.8518], ["O", 0.7789, 0.8895, 0.8293], ["O", 0.0972, 0.636, 0.7914], ["O", 0.5279, 0.6036, 0.7846], ["O", 0.4302, 0.9575, 0.8345], ["O", 0.7471, 0.3448, 0.5691], ["O", 0.1808, 0.5973, 0.5226], ["O", 0.963, 0.2745, 0.8925], ["O", 0.2599, 0.8421, 0.7695], ["O", 0.5876, 0.795, 0.5837], ["P", 0.9851, 0.0966, 0.6907], ["O", 0.741, 0.3023, 0.4823], ["P", 0.6217, 0.5074, 0.6995], ["O", 0.8598, 0.857, 0.4402], ["Ti", 0.8378, 0.3395, 0.5209], ["O", 0.3594, 0.7567, 0.8428], ["P", 0.3186, 0.8238, 0.659], ["O", 0.6195, 0.7619, 0.4598], ["P", 0.5195, 0.4969, 0.6404], ["P", 0.9566, 0.3436, 0.9326], ["P", 0.564, 0.8453, 0.4899], ["Ti", 0.5648, 0.3604, 0.7735], ["O", 0.6102, 0.0007, 0.8992], ["O", 0.8794, 0.6773, 0.797], ["Ti", 0.8603, 0.3936, 0.7928], ["P", 0.0693, 0.2412, 0.4792], ["P", 0.6228, 0.8724, 0.9086], ["P", 0.1455, 0.5011, 0.9182], ["O", 0.2081, 0.406, 0.8937], ["O", 0.547, 0.9639, 0.4693], ["O", 0.8686, 0.0722, 0.4837], ["O", 0.0504, 0.2862, 0.9572], ["O", 0.8779, 0.2028, 0.5512], ["O", 0.2011, 0.7209, 0.4625], ["P", 0.2005, 0.1397, 0.8201], ["O", 0.9434, 0.5044, 0.7589], ["O", 0.4182, 0.4328, 0.7664], ["O", 0.0322, 0.9155, 0.8833], ["P", 0.7958, 0.23, 0.5857], ["Ti", 0.9703, 0.8281, 0.5626], ["O", 0.3849, 0.3339, 0.866], ["O", 0.1488, 0.8086, 0.8386], ["O", 0.7337, 0.0606, 0.9618], ["O", 0.8579, 0.3553, 0.6881], ["O", 0.6131, 0.4229, 0.9635], ["O", 0.3633, 0.8727, 0.4319], ["O", 0.0105, 0.9544, 0.809], ["P", 0.3151, 0.8524, 0.9405], ["O", 0.3146, 0.1377, 0.8004], ["O", 0.3405, 0.6985, 0.6482], ["O", 0.8929, 0.272, 0.6195], ["O", 0.3782, 0.3746, 0.9786], ["O", 0.6681, 0.8761, 0.5208], ["O", 0.7128, 0.6721, 0.5398], ["O", 0.8038, 0.6497, 0.4717], ["P", 0.4174, 0.8583, 0.8613], ["O", 0.3922, 0.8831, 0.6274], ["O", 0.071, 0.1317, 0.5076], ["Ti", 0.4793, 0.0749, 0.7952], ["O", 0.9073, 0.1322, 0.8409], ["O", 0.0536, 0.5593, 0.4648], ["O", 0.1866, 0.8534, 0.6557], ["O", 0.7357, 0.8122, 0.8994], ["O", 0.098, 0.163, 0.7949], ["O", 0.7185, 0.4601, 0.7838], ["O", 0.9249, 0.7035, 0.5302], ["O", 0.3207, 0.9554, 0.9682], ["O", 0.1568, 0.0282, 0.6102], ["Ti", 0.0573, 0.7569, 0.9048], ["P", 0.0868, 0.9242, 0.8428], ["P", 0.1743, 0.599, 0.4773], ["O", 0.6931, 0.654, 0.8342], ["Ti", 0.94, 0.1018, 0.7861], ["O", 0.1339, 0.6069, 0.5944], ["O", 0.8842, 0.2468, 0.7751], ["O", 0.3182, 0.7007, 0.5674], ["O", 0.4926, 0.5404, 0.6851], ["P", 0.1006, 0.9396, 0.633], ["O", 0.3944, 0.7552, 0.954], ["O", 0.5598, 0.3667, 0.8293], ["O", 0.5122, 0.6027, 0.6133], ["O", 0.4671, 0.794, 0.5111], ["O", 0.6566, 0.488, 0.6547], ["O", 0.3256, 0.5637, 0.8171], ["O", 0.0328, 0.2148, 0.6737], ["P", 0.6918, 0.7976, 0.5574], ["O", 0.6813, 0.6016, 0.7213], ["O", 0.5018, 0.1611, 0.8429], ["O", 0.9596, 0.493, 0.8267], ["O", 0.0149, 0.4638, 0.9201], ["O", 0.0477, 0.9561, 0.4683], ["O", 0.0325, 0.2086, 0.4388], ["O", 0.9964, 0.0783, 0.7329], ["O", 0.8124, 0.3276, 0.8432], ["P", 0.1856, 0.6722, 0.5626], ["O", 0.9771, 0.9624, 0.5372], ["P", 0.2742, 0.287, 0.8867], ["O", 0.6968, 0.8036, 0.7691], ["O", 0.0103, 0.8589, 0.615], ["O", 0.6135, 0.393, 0.7207], ["P", 0.7277, 0.9193, 0.7889], ["O", 0.5888, 0.8554, 0.9508], ["O", 0.7744, 0.1764, 0.8952], ["O", 0.8768, 0.4129, 0.4345], ["O", 0.9374, 0.7022, 0.8748], ["O", 0.5378, 0.2123, 0.7705], ["O", 0.4176, 0.9824, 0.7539], ["O", 0.8409, 0.5052, 0.5244], ["O", 0.193, 0.5096, 0.9591], ["O", 0.8161, 0.9979, 0.769], ["P", 0.8991, 0.2615, 0.6641], ["O", 0.8703, 0.8877, 0.9866], ["Ti", 0.6472, 0.1389, 0.9281], ["Ti", 0.4352, 0.7381, 0.6005], ["O", 0.3994, 0.3498, 0.4409], ["Ti", 0.8066, 0.7475, 0.8528], ["O", 0.334, 0.6433, 0.7549], ["O", 0.8429, 0.3607, 0.9498], ["O", 0.218, 0.0075, 0.7228], ["O", 0.1829, 0.0256, 0.8452], ["O", 0.4655, 0.3918, 0.627], ["Ti", 0.2443, 0.7091, 0.8014], ["O", 0.7221, 0.1425, 0.603], ["O", 0.1949, 0.8119, 0.9331], ["O", 0.8024, 0.8371, 0.5762], ["P", 0.4012, 0.5581, 0.7802], ["O", 0.6298, 0.6483, 0.9812], ["P", 0.8245, 0.6305, 0.5142], ["O", 0.3572, 0.9052, 0.8996], ["O", 0.2621, 0.5123, 0.4625], ["O", 0.1978, 0.2798, 0.4773], ["O", 0.6192, 0.9936, 0.7939], ["O", 0.9961, 0.7334, 0.9508], ["O", 0.9948, 0.3302, 0.5001], ["O", 0.2874, 0.2091, 0.9193], ["O", 0.5468, 0.1902, 0.965], ["O", 0.5353, 0.8108, 0.8785], ["O", 0.575, 0.2779, 0.8974], ["O", 0.1338, 0.1018, 0.9896], ["P", 0.9753, 0.5837, 0.7936], ["P", 0.9804, 0.0318, 0.4984], ["O", 0.1263, 0.7871, 0.5518], ["P", 0.3049, 0.9292, 0.7384], ["O", 0.8579, 0.1299, 0.6769], ["Ti", 0.6871, 0.6354, 0.7823], ["P", 0.5135, 0.2817, 0.8595], ["O", 0.3544, 0.8484, 0.7016]]}, "definitions": "The barrier for holes is the channel's valence edge less the insulator's, and that for electrons is the insulator's conduction edge less the channel's. By our own rule, the glass's valence edge passes over one filled level for every 20 anions, which in oxides usually puts it 0.2 to 0.7 eV under the highest, and with nitrogen can put it further. Its conduction edge passes over up to as many empty levels that are spread over fewer than ten atoms.", "notes_on_the_results": {"caveats": ["The channel has next to no gap in this calculation, and any that the real one has would lower the barrier for electrons."], "why_null": "Most of this design's stacks have no gap, so charge can cross their interfaces and pin the line-up. The mean barriers are left null, as are those of each stack with no gap."}, "run_times": ["r²SCAN and HSE06 on the channel's crystal in our DFT code (8 atoms): 55 s on 16 vCPUs (Intel Xeon).", "melt, quench and vibrations of the glass with PET-MAD, 6 runs (107 atoms): 1,302 to 2,799 s each on 4 vCPUs (AMD EPYC, Intel Xeon).", "r²SCAN relaxation of the glass in our DFT code, 6 runs (107 atoms): 359 to 962 s each on 16 vCPUs (AMD EPYC).", "levels of the glass in our DFT code, once with HSE06 and twice with dielectric-dependent PBE0, 6 runs (107 atoms): 219 to 554 s each on 16 vCPUs (AMD EPYC, Intel Xeon).", "melt and quench of the insulator on the channel with PET-MAD, 10 runs (238 atoms): 815 to 1,969 s each on 16 vCPUs (AMD EPYC, Intel Xeon).", "r²SCAN relaxation of the stack in our DFT code, 10 runs (238 atoms): 345 to 778 s each on 16 vCPUs (AMD EPYC, Intel Xeon)."]}